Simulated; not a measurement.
{"material": "HfO2 with Ca on 6.25% of the cation sites and compensating vacancies on 3.12% of the O sites, as a (111) film at -2% biaxial strain", "series": ["HfO2 with n Ca on cation sites and n anion vacancies, in a cell of 32 formula units, as a (111) film at -2% strain: the number n changes", "Fluorite oxides with 2 Ca on cation sites and 2 anion vacancies, in a cell of 32 formula units, as a (111) film at -2% strain: the host changes", "HfO2 with 2 X on cation sites and 2 anion vacancies, in a cell of 32 formula units, as a (111) film at -2% strain: the element X changes", "HfO2 with 2 Ca on cation sites and 2 anion vacancies, in a cell of 32 formula units, as a (111) film: the strain changes"], "method": "Plane-wave PAW DFT in our DFT code, with static nuclei, in a neutral periodic cell of 32 formula units, Hf30Ca2O62. Structures were searched with the learned potential PET-MAD, which also proposed the steps, and relaxed on r²SCAN+rVV10's forces at the k-point (¼, ¼, ¼). Values in r²SCAN, PBEsol and LDA are each relaxed again in that functional, on its own lattice, and HSE06's are single points on the r²SCAN+rVV10 structures. Energies, gaps and charges are taken on four k-points that include Γ, after a search for lower electronic states, which also tries spin in the main method, and in the others if the gap is narrow. A gap is between the last filled and the first empty level there, a defect's included. The smooth cutoff is centred at 570 eV, or 510 eV in HSE06. The film is a bulk cell with no surfaces, whose plane is held at this strain from the same composition's stress-free polar phase (positive is tensile). It can stretch and shear out of that plane. The polar phase's long axis is a, its polar and spacer layers alternate along b, and its polar axis is c. Space groups are those of the pure oxides. The starting state was tested for a plateau by relaxing its atoms further, towards 0.001 eV/Å, and then its cell if they moved, and any fall of over 0.5 meV per formula unit was kept. The reversed states and any minimum on a route weren't tested so. The cations are in one fixed quasi-random arrangement. Coordinations are Hoppe's effective ones, with their weighted bond lengths. The dopants' and vacancies' sites aren't searched again in the reversed state, so it can differ in energy. Uniform reversal is a climbing elastic band on which the rows of anions along c are held in step, as is the ions' net shift along a and b. The atoms are otherwise free. A barrier is its top over the starting state. That top wasn't tested for a second unstable direction, so a lower way may lie beside it. The polarisation is half the charge that a reversal moves along c, by Berry phases. Those phases, and the images' and the reversed state's energies, are at (¼, ¼, ¼). The steepest slope is the field along c at which the band's own path would run downhill throughout. Nothing is relaxed in a field, so it only estimates the intrinsic coercive field. Real films switch by nuclei and moving walls, at lower fields. The free path holds no atoms, and its barrier depends on the cell's size. It was searched with PET-MAD, on which its way between the saddles rests. The other methods have only the saddle that is highest in the main one.", "known_errors": ["The checks against measurements give mean differences, for r²SCAN+rVV10 unless another method is named. Our marks were set beforehand. A value's is in brackets, and changes between compositions or stresses have to be within 50% of their size, with 80% going the right way.", "The polarisation by the tetragonal route, against spontaneous ones inferred from Y-doped HfO2 films: 12% off on 3 values (mark 20%). This met our marks.", "That polarisation, against √3 times the remanent one of (111) HfO2 films with Ce, Y or Zr: 2.1 times as large on 5 values (mark 20%); the changes are 46% off; 2 of 2 go the right way. This missed our marks. A remanent value counts only the part of a film that is polar and switches.", "The steepest slope of a uniform reversal's energy against its polarisation, on the route where it's least, against the coercive fields along c of (111) HfO2 films with Ce, Y or Zr: 7.7 times as large on 5 values (mark 50%). This missed our marks. Films switch by nuclei and moving walls.", "Barriers have no measured values. Other dopants weren't checked, nor the effects of vacancies or strain.", "VASP's r²SCAN+rVV10 differs by 4% on 22 barriers (of 74 meV per formula unit on average).", "In undoped crystals, on 24 barriers (of 106 meV per formula unit on average), the differences from the RPA are 5% for r²SCAN+rVV10, 7% for r²SCAN, 5% for PBEsol, 9% for LDA and 12% for HSE06.", "The free path is searched twice, the second time harder, and the lower sound one is kept. ", "Our DFT code warns that the Berry phases' mesh is coarse, but 2×2×4 k-points changed 15 polarisations by 0.3% at most.", "Another quasi-random arrangement of the dopants changed 48 uniform barriers by 11% on average, and 37 meV per formula unit at most."], "starting_state": {"r²SCAN+rVV10": {"a_b_c_A": [5.197, 4.986, 5.057], "angles_deg": [88.4, 88.5, 88.6], "volume_per_cation_site_A3": 32.73, "by_element": {"Ca": {"coordination": 5.9, "bond_A": 2.286, "bader_charge_e": 1.57}, "Hf": {"coordination": 6.6, "bond_A": 2.111, "bader_charge_e": 2.72}, "O": {"coordination": 3.4, "bond_A": 2.115, "bader_charge_e": -1.36}}, "mean_anion_shifts_from_fluorite_A": {"tetragonal_along_a": 0.331, "polar_along_c": 0.279, "antipolar_along_c": 0.28}, "mean_stress_in_the_plane_GPa": -7.9}, "gap_eV": {"r²SCAN+rVV10": 4.0, "HSE06": 5.16}}, "uniform_reversal": {"by the tetragonal structure": {"motion": "The threefold oxygens go back through their fluorite sites, and the same layers end polar.", "barrier_meV_per_formula_unit": {"r²SCAN+rVV10": 57.8, "r²SCAN": 54.3, "PBEsol": 51.4, "LDA": 53.0, "HSE06": 47.4}, "polarisation_uC_per_cm2": {"r²SCAN+rVV10": 47.5, "r²SCAN": 45.8, "PBEsol": 47.6, "LDA": 49.4}, "steepest_slope_as_a_field_there_and_back_MV_per_cm": {"r²SCAN+rVV10": [10.7, 13.4], "r²SCAN": [9.6, 14.7], "PBEsol": [10.2, 13.9], "LDA": [11.6, 12.9]}, "reversed_state's_energy_meV_per_formula_unit": {"r²SCAN+rVV10": 50.5, "r²SCAN": 48.3, "PBEsol": 44.9, "LDA": 46.1}, "r²SCAN+rVV10": {"tetragonal_minimum": "a distorted one, in which only 31% of the Hf and Zr that could have eight bonds keep them", "polarisation_normal_to_the_film_uC_per_cm2": 28.2, "anions'_mean_travel_against_the_cations_A": 0.513, "effective_charge_of_an_anion_over_that_travel_e": -1.95, "images": {"charge_switched_uC_per_cm2": [0.0, 4.6, 12.1, 21.2, 31.4, 39.5, 46.9, 50.4, 54.0, 61.6, 69.8, 77.1, 83.6, 89.5, 94.9], "energy_meV_per_formula_unit": [0.0, 5.3, 17.2, 32.2, 39.6, 36.2, 30.6, 23.1, 15.3, 22.0, 37.9, 52.6, 57.9, 54.1, 50.5], "largest_force_left_eV_per_A": 0.07}}, "top": {"r²SCAN+rVV10": {"a_b_c_A": [5.207, 5.026, 5.059], "angles_deg": [88.0, 88.4, 88.1], "volume_per_cation_site_A3": 33.04, "by_element": {"Ca": {"coordination": 5.9, "bond_A": 2.241, "bader_charge_e": 1.57}, "Hf": {"coordination": 6.4, "bond_A": 2.108, "bader_charge_e": 2.72}, "O": {"coordination": 3.3, "bond_A": 2.113, "bader_charge_e": -1.37}}, "mean_anion_shifts_from_fluorite_A": {"tetragonal_along_a": 0.296, "polar_along_c": -0.17, "antipolar_along_c": -0.156}, "mean_stress_in_the_plane_GPa": -7.2}, "gap_eV": {"r²SCAN+rVV10": 3.98, "HSE06": 5.12}}}, "with the layers changing roles": {"motion": "The spacer layers turn polar as the polar ones turn into spacers. Halfway is the Pbcn structure, or the tetragonal one where the antipolar shift vanishes.", "barrier_meV_per_formula_unit": {"r²SCAN+rVV10": 70.1, "r²SCAN": 66.4, "PBEsol": 65.9, "LDA": 69.5, "HSE06": 62.2}, "polarisation_uC_per_cm2": {"r²SCAN+rVV10": 50.2, "r²SCAN": 47.9, "PBEsol": 50.1, "LDA": 52.7}, "steepest_slope_as_a_field_there_and_back_MV_per_cm": {"r²SCAN": [8.6, 6.2], "PBEsol": [9.1, 5.8], "LDA": [11.1, 6.0]}, "reversed_state's_energy_meV_per_formula_unit": {"r²SCAN+rVV10": 52.0, "r²SCAN": 50.9, "PBEsol": 52.0, "LDA": 55.5}, "no_field": "In r²SCAN+rVV10 the band takes another way, or is too irregular for one.", "antipolar_shift_near_halfway_A": {"r²SCAN+rVV10": 0.03, "r²SCAN": 0.03, "PBEsol": 0.02, "LDA": 0.02}, "r²SCAN+rVV10": {"polarisation_normal_to_the_film_uC_per_cm2": 29.8, "anions'_mean_travel_against_the_cations_A": 0.54, "effective_charge_of_an_anion_over_that_travel_e": -1.96, "images": {"charge_switched_uC_per_cm2": [0.0, 4.8, 12.4, 21.8, 31.5, 41.2, 38.8, 41.3, 43.0, 45.0, 48.6, 56.0, 67.4, 79.9, 86.1, 92.9, 100.4], "energy_meV_per_formula_unit": [0.0, 4.5, 12.8, 24.0, 31.9, 31.7, 32.1, 32.2, 31.4, 32.5, 31.9, 40.8, 60.9, 70.2, 67.5, 58.5, 52.0], "largest_force_left_eV_per_A": 0.06}}, "top": {"r²SCAN+rVV10": {"a_b_c_A": [5.199, 5.029, 5.051], "angles_deg": [88.0, 88.5, 88.1], "volume_per_cation_site_A3": 32.97, "by_element": {"Ca": {"coordination": 6.2, "bond_A": 2.291, "bader_charge_e": 1.57}, "Hf": {"coordination": 6.3, "bond_A": 2.106, "bader_charge_e": 2.72}, "O": {"coordination": 3.3, "bond_A": 2.114, "bader_charge_e": -1.37}}, "mean_anion_shifts_from_fluorite_A": {"tetragonal_along_a": 0.292, "polar_along_c": -0.144, "antipolar_along_c": 0.168}, "mean_stress_in_the_plane_GPa": -7.4}, "gap_eV": {"r²SCAN+rVV10": 4.17, "HSE06": 5.3}}}, "across the cation planes": {"motion": "The threefold oxygens go on through a plane of cations, by the Pbcm structure. That moves charge the opposite way to the other two routes.", "barrier_meV_per_formula_unit": {"r²SCAN+rVV10": 140.1, "r²SCAN": 149.8, "PBEsol": 140.6, "LDA": 140.2, "HSE06": 160.7}, "polarisation_uC_per_cm2": {"r²SCAN+rVV10": 63.6, "r²SCAN": 64.8, "PBEsol": 63.7, "LDA": 63.8}, "steepest_slope_as_a_field_there_and_back_MV_per_cm": {"r²SCAN+rVV10": [17.0, 19.3], "r²SCAN": [18.1, 20.3], "PBEsol": [17.4, 19.6], "LDA": [17.8, 20.0]}, "reversed_state's_energy_meV_per_formula_unit": {"r²SCAN+rVV10": 0.9, "r²SCAN": 1.2, "PBEsol": 1.3, "LDA": 1.1}, "r²SCAN+rVV10": {"polarisation_normal_to_the_film_uC_per_cm2": 37.8, "anions'_mean_travel_against_the_cations_A": 0.67, "effective_charge_of_an_anion_over_that_travel_e": -2.0, "images": {"charge_switched_uC_per_cm2": [0.0, 6.5, 15.6, 28.2, 45.2, 64.6, 83.5, 99.7, 111.9, 121.0, 127.1], "energy_meV_per_formula_unit": [0.0, 7.7, 36.6, 78.1, 121.7, 140.2, 122.8, 80.4, 34.0, 6.8, 0.9], "largest_force_left_eV_per_A": 0.04}}, "top": {"r²SCAN+rVV10": {"a_b_c_A": [5.231, 4.944, 5.01], "angles_deg": [89.4, 88.6, 88.7], "volume_per_cation_site_A3": 32.37, "by_element": {"Ca": {"coordination": 5.4, "bond_A": 2.293, "bader_charge_e": 1.58}, "Hf": {"coordination": 6.1, "bond_A": 2.1, "bader_charge_e": 2.71}, "O": {"coordination": 3.1, "bond_A": 2.096, "bader_charge_e": -1.36}}, "mean_anion_shifts_from_fluorite_A": {"tetragonal_along_a": 0.34, "polar_along_c": 0.612, "antipolar_along_c": 0.613}, "mean_stress_in_the_plane_GPa": -5.6}, "gap_eV": {"r²SCAN+rVV10": 3.9, "HSE06": 4.98}}}}, "easiest_uniform_route": {"r²SCAN+rVV10": "by the tetragonal structure", "r²SCAN": "by the tetragonal structure", "PBEsol": "by the tetragonal structure", "LDA": "by the tetragonal structure", "HSE06": "by the tetragonal structure"}, "lowest_free_path_found": {"search": "PET-MAD relaxed 14 paths, towards 3 reversed states. The one that was kept, by its r²SCAN+rVV10 top, began as the route across the cation planes, taken by single rows of oxygen. It has 6 high summits in PET-MAD, of which r²SCAN+rVV10 refined 2.", "barrier_meV_per_formula_unit": {"r²SCAN+rVV10": 26.2, "r²SCAN": 25.8, "PBEsol": 24.1, "LDA": 26.6, "HSE06": 23.5}, "PET-MAD": {"deepest_well_on_the_way_under_both_polar_states_meV_per_formula_unit": 22}, "r²SCAN+rVV10": {"barrier_eV_per_cell": 0.84, "barrier_over_the_lowest_uniform_one": 0.45, "rows_of_oxygen_at_the_top": {"under a fifth of the way": 7, "on their way": 1, "over four fifths of the way": 0}}, "top": {"r²SCAN+rVV10": {"a_b_c_A": [5.177, 5.016, 5.098], "angles_deg": [87.7, 88.3, 88.5], "volume_per_cation_site_A3": 33.04, "by_element": {"Ca": {"coordination": 6.1, "bond_A": 2.313, "bader_charge_e": 1.59}, "Hf": {"coordination": 6.5, "bond_A": 2.112, "bader_charge_e": 2.71}, "O": {"coordination": 3.3, "bond_A": 2.115, "bader_charge_e": -1.36}}, "mean_anion_shifts_from_fluorite_A": {"tetragonal_along_a": 0.338, "polar_along_c": 0.354, "antipolar_along_c": 0.359}, "mean_stress_in_the_plane_GPa": -5.0}, "gap_eV": {"r²SCAN+rVV10": 4.29, "HSE06": 5.46}}}, "changes": {"from": "HfO2 with Ca on 6.25% of the cation sites and compensating vacancies on 3.12% of the O sites, as a (111) film at 0% biaxial strain", "the barrier to uniform reversal by the tetragonal structure, in meV per formula unit": {"r²SCAN+rVV10": -0.5, "r²SCAN": -0.6, "PBEsol": -0.7, "LDA": -1.4, "HSE06": -3.0, "methods_agree_on_the_sign": "too close to tell"}, "the barrier to uniform reversal with the layers changing roles, in meV per formula unit": {"r²SCAN+rVV10": 1.3, "r²SCAN": -1.3, "PBEsol": 0.9, "LDA": 4.7, "HSE06": -2.7, "methods_agree_on_the_sign": "no"}, "the barrier to uniform reversal across the cation planes, in meV per formula unit": {"r²SCAN+rVV10": -17.0, "r²SCAN": -15.9, "PBEsol": -15.5, "LDA": -17.0, "HSE06": -17.3, "methods_agree_on_the_sign": "yes"}, "the barrier on the lowest free path found, in meV per formula unit": {"r²SCAN+rVV10": -1.8, "r²SCAN": -7.1, "PBEsol": -5.1, "LDA": -1.1, "HSE06": -12.7, "methods_agree_on_the_sign": "too close to tell"}, "the polarisation that reverses by the tetragonal structure, in μC/cm²": {"r²SCAN+rVV10": 2.8, "r²SCAN": 2.4, "PBEsol": 2.4, "LDA": 2.1, "methods_agree_on_the_sign": "yes"}, "the polarisation that reverses across the cation planes, in μC/cm²": {"r²SCAN+rVV10": -1.2, "r²SCAN": -0.8, "PBEsol": -0.8, "LDA": -0.6, "methods_agree_on_the_sign": "yes"}}, "r²SCAN+rVV10_structure_at_the_top_by_the_tetragonal_structure": {"cell_A": [[10.41, 0.205, 0.149], [0.138, 10.049, 0.149], [0.138, 0.205, 10.115]], "fractional_positions": {"Ca": "0.9869 0.0136 0.0364; 0.2548 0.5089 0.2830", "Hf": "0.9883 0.0116 0.5371; 0.0153 0.2410 0.2797; 0.0112 0.2514 0.7815; 0.9872 0.5158 0.0359; 0.9852 0.5016 0.5197; 0.0096 0.7480 0.2809; 0.0269 0.7276 0.7695; 0.2570 0.0061 0.2761; 0.2644 0.0053 0.7789; 0.2278 0.2329 0.0132; 0.2377 0.2502 0.5284; 0.2724 0.5101 0.7881; 0.2327 0.7473 0.0364; 0.2388 0.7439 0.5263; 0.4873 0.0118 0.0276; 0.4817 0.0050 0.5215; 0.5078 0.2387 0.2826; 0.5010 0.2533 0.7758; 0.5073 0.5245 0.0193; 0.4829 0.5036 0.5183; 0.5108 0.7390 0.2812; 0.5120 0.7478 0.7668; 0.7644 0.0132 0.2863; 0.7529 0.0341 0.7782; 0.7314 0.2515 0.0365; 0.7403 0.2576 0.5293; 0.7610 0.5100 0.2839; 0.7704 0.5211 0.7839; 0.7399 0.7568 0.0410; 0.7525 0.7617 0.5318", "O": "0.1363 0.1192 0.1541; 0.1076 0.0998 0.3988; 0.1412 0.1070 0.6481; 0.1189 0.1178 0.8971; 0.0937 0.3595 0.1121; 0.1563 0.3421 0.3729; 0.0728 0.3473 0.6131; 0.1728 0.3499 0.8518; 0.1261 0.6148 0.1460; 0.1047 0.6213 0.4120; 0.1470 0.6077 0.6563; 0.1246 0.6054 0.9034; 0.0901 0.8542 0.1345; 0.1745 0.8502 0.3680; 0.0828 0.8507 0.6182; 0.1539 0.8553 0.8687; 0.3816 0.1605 0.1434; 0.3545 0.1354 0.3984; 0.3911 0.1375 0.6493; 0.3603 0.1365 0.8936; 0.4165 0.3871 0.3754; 0.3288 0.3946 0.6259; 0.4091 0.3939 0.8989; 0.3903 0.6329 0.1463; 0.3693 0.6486 0.4075; 0.3984 0.6318 0.6568; 0.3701 0.6477 0.9008; 0.3246 0.9117 0.1037; 0.4233 0.9053 0.3569; 0.3329 0.8903 0.6189; 0.4334 0.9065 0.8594; 0.6308 0.1066 0.1526; 0.6121 0.1093 0.4060; 0.6362 0.1270 0.6524; 0.6050 0.1333 0.9034; 0.5612 0.3567 0.1221; 0.6683 0.3470 0.3621; 0.5790 0.3631 0.6228; 0.6637 0.3777 0.8770; 0.6387 0.6115 0.1521; 0.6120 0.6039 0.4011; 0.6529 0.6286 0.6536; 0.6230 0.6360 0.9008; 0.5699 0.8489 0.1145; 0.6680 0.8485 0.3667; 0.5899 0.8677 0.6203; 0.6985 0.8784 0.8840; 0.8710 0.1594 0.1671; 0.8615 0.1365 0.4141; 0.8908 0.1466 0.6579; 0.8549 0.1473 0.9022; 0.8223 0.4121 0.1082; 0.9128 0.3953 0.3682; 0.8226 0.4056 0.6221; 0.9286 0.4148 0.8655; 0.8847 0.6431 0.1602; 0.8547 0.6352 0.4061; 0.9009 0.6387 0.6496; 0.8756 0.6658 0.9034; 0.8265 0.8982 0.1318; 0.9120 0.8919 0.3891; 0.8391 0.9009 0.6453"}}, "run_times": ["tighter r²SCAN+rVV10 relaxations of the phases in our DFT code, 5 runs (94 atoms): 57 to 148 s each on 8 vCPUs (AMD EPYC 9755, Intel Xeon).", "one route's r²SCAN+rVV10 relaxations and elastic bands in our DFT code, with starts and steps from PET-MAD, 4 runs (94 atoms): 690 to 2,845 s each on 8 vCPUs (AMD EPYC 9755).", "a search for paths with PET-MAD, and its r²SCAN+rVV10 saddles in our DFT code, 2 runs (94 atoms): 1,506 to 2,657 s each on 16 vCPUs (AMD EPYC 9755, Intel Xeon 6975P-C).", "r²SCAN+rVV10 single points in our DFT code, with a search for lower electronic states and Bader charges (94 atoms): 2,012 s on 8 vCPUs (AMD EPYC 9755).", "the phases, bands and saddle relaxed again in r²SCAN, in our DFT code, with steps from PET-MAD (94 atoms): 3,306 s on 8 vCPUs (AMD EPYC 9755).", "tighter r²SCAN relaxations of the phases in our DFT code (94 atoms): 325 s on 8 vCPUs (AMD EPYC 9755).", "r²SCAN single points in our DFT code, with a search for lower electronic states (94 atoms): 838 s on 8 vCPUs (AMD EPYC 9755).", "the phases, bands and saddle relaxed again in PBEsol, in our DFT code, with steps from PET-MAD (94 atoms): 1,392 s on 8 vCPUs (AMD EPYC 9755).", "tighter PBEsol relaxations of the phases in our DFT code (94 atoms): 176 s on 8 vCPUs (AMD EPYC 9755).", "PBEsol single points in our DFT code, with a search for lower electronic states (94 atoms): 232 s on 8 vCPUs (AMD EPYC 9755).", "the phases, bands and saddle relaxed again in LDA, in our DFT code, with steps from PET-MAD (94 atoms): 2,427 s on 8 vCPUs (AMD EPYC 9755).", "tighter LDA relaxations of the phases in our DFT code (94 atoms): 149 s on 8 vCPUs (AMD EPYC 9755).", "LDA single points in our DFT code, with a search for lower electronic states (94 atoms): 224 s on 8 vCPUs (AMD EPYC 9755).", "HSE06 single points in our DFT code, with a search for lower electronic states, 2 runs (94 atoms): 14 to 68 s each on one H100.", "r²SCAN+rVV10 single points in our DFT code, with a search for lower electronic states and Berry phases (94 atoms): 3,603 s on 8 vCPUs (AMD EPYC 9755).", "r²SCAN single points in our DFT code, with a search for lower electronic states and Berry phases (94 atoms): 3,499 s on 8 vCPUs (AMD EPYC 9755).", "PBEsol single points in our DFT code, with a search for lower electronic states and Berry phases (94 atoms): 870 s on 8 vCPUs (AMD EPYC 9755).", "LDA single points in our DFT code, with a search for lower electronic states and Berry phases (94 atoms): 848 s on 8 vCPUs (AMD EPYC 9755)."]}